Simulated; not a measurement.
{"material": "amorphous Hf₀.₉Al₀.₁O₁.₁₉N₀.₅₁ on GaP", "family": "amorphous insulators on silicon, germanium and other cubic channels", "design": {"channel": "GaP", "host": "Hf", "guest": "Al", "share": 0.1, "nitrogen": 0.3}, "what": "one periodic stack of amorphous Hf₀.₉Al₀.₁O₁.₁₉N₀.₅₁ and GaP(001), with two interfaces", "formula": "Al5Ga48Hf42N27O63P40", "method": "A stack is periodic, with two abrupt interfaces on GaP(001), and has no native oxide, interlayer, hydrogen or fixed charge. Both of the channel's faces end in Ga. The insulator has just enough extra anions to take the electrons of the faces' cut bonds. The insulator was melted and quenched between the faces by the learned potential PET-MAD, with every mass set to 25 u, under restraints that keep the channel whole, its back bonds free of anions, the anions apart and the film unpolarised. Then r²SCAN relaxed it for up to about eight steps at one k-point, with the channel's inner planes held, and lined up the two sides by the potentials at their atoms. The insulator's edges are medians over 6 cells of the glass alone, which PET-MAD quenched and r²SCAN relaxed. They are from PBE0 with 1/ε∞ of exact exchange, in one snapshot of PET-MAD's zero-point and 300 K vibrations. The channel's edges are HSE06's at r²SCAN's lattice, with the valence edge raised as spin–orbit coupling raises r²SCAN's. The code is our DFT code, but for the channel's lattice and spin–orbit shift and the glass's ε∞, which are VASP's.", "check_against_measurements": {"summary": "This method failed its check, against internal photoemission from one group on 12 channels and photoemission from seven groups on silicon. Between channels, a change in the insulator's conduction edge over the channel's valence edge was 0.68 eV off (root mean square), where 0.5 was allowed and predicting no change gives 0.70. A change of insulator was 0.69 eV off for electrons, against 0.64, and 0.87 for holes, against 0.92. Without silica, both were about twice as far off as predicting no change. Against internal photoemission, the conduction edges of insulators other than silica lay 0.5 eV too low on silicon, on average, and 0.5 eV too high on germanium. Barriers for holes were 0.7 eV too high on average, and Al₂O₃'s and HfO₂'s on silicon 0.9 to 2.3 eV too high. Nine of the alloy channels weren't compared, SiGe among them. The channel's gap, which the barrier for electrons subtracts, is unchecked, as are the density, the permittivity and the bonds.", "properties": {}}, "caveats": ["The potential feels no long-range field, and it sets where the ions near the interface end up, and so the interface's dipole. Melting eight pairs again in r²SCAN moved their mean barriers by up to 0.7 eV, and the standard errors leave that out.", "A stack has a gap if r²SCAN gives it over 0.3 eV at its one k-point. The others are averaged in, and the mean is unsound if they are the majority.", "By our own rule, a cell is partly crystallised if its cations' strongest Bragg peak is over half a perfect crystal's. Glassy ones have 0.15 to 0.4 of it, and some lie between.", "The hybrid's gaps of these glasses can miss those of real films by about 2 eV either way. Silica's is 9.9 eV against a measured 8.9 (Afanas'ev and Stesmans, 2000)."], "this_stack": {"electron_barrier_ev": 0.658, "hole_barrier_ev": 1.486, "r2scan_gap_at_one_k_point_ev": 2.196}, "mean_of_all_stacks": {"electron_barrier_ev": 0.729, "hole_barrier_ev": 1.415, "percent_with_a_gap": 100.0}, "partly_crystallised": false, "strongest_bragg_peak_of_the_cations": 0.228, "mean_atom_of_the_channel_faces": {"bonds_to_insulator_anions": 1.938, "bonds_to_insulator_cations": 0.125, "bonds_along_the_face": 0.0, "share_with_under_four_bonds": 0.062}, "largest_force_left_ev_angstrom": 0.123, "quench_ps": 13.8, "structure_from_learned_potential": {"lattice_angstrom": [[10.9, 0.0, 0.0], [0.0, 10.9, 0.0], [0.0, 0.0, 30.294]], "sites_fractional": [["Ga", 0.0347, 0.0372, 0.4461], ["Ga", 0.2483, 0.2607, 0.4487], ["Ga", 0.046, 0.5312, 0.4498], ["Ga", 0.2521, 0.7455, 0.4459], ["Ga", 0.4937, 0.9631, 0.4475], ["Ga", 0.7395, 0.1994, 0.4609], ["Ga", 0.4775, 0.4671, 0.4442], ["Ga", 0.7123, 0.7133, 0.4563], ["P", 0.1278, 0.3804, 0.4019], ["P", 0.374, 0.1154, 0.409], ["P", 0.1312, 0.8808, 0.4032], ["P", 0.373, 0.6156, 0.4023], ["P", 0.6313, 0.3514, 0.4108], ["P", 0.877, 0.1274, 0.4046], ["P", 0.6261, 0.8534, 0.4034], ["P", 0.873, 0.6205, 0.4124], ["Ga", 0.9981, 0.254, 0.3594], ["Ga", 0.2533, 0.0015, 0.3588], ["Ga", 0.9958, 0.7517, 0.3625], ["Ga", 0.2494, 0.4989, 0.3568], ["Ga", 0.5002, 0.2416, 0.3623], ["Ga", 0.7511, 0.9967, 0.3607], ["Ga", 0.4951, 0.7421, 0.3581], ["Ga", 0.7506, 0.4931, 0.364], ["P", 0.125, 0.125, 0.3148], ["P", 0.375, 0.375, 0.3148], ["P", 0.125, 0.625, 0.3148], ["P", 0.375, 0.875, 0.3148], ["P", 0.625, 0.125, 0.3148], ["P", 0.875, 0.375, 0.3148], ["P", 0.625, 0.625, 0.3148], ["P", 0.875, 0.875, 0.3148], ["Ga", 0.0, 0.0, 0.2699], ["Ga", 0.25, 0.25, 0.2699], ["Ga", 0.0, 0.5, 0.2699], ["Ga", 0.25, 0.75, 0.2699], ["Ga", 0.5, 0.0, 0.2699], ["Ga", 0.75, 0.25, 0.2699], ["Ga", 0.5, 0.5, 0.2699], ["Ga", 0.75, 0.75, 0.2699], ["P", 0.125, 0.375, 0.2249], ["P", 0.375, 0.125, 0.2249], ["P", 0.125, 0.875, 0.2249], ["P", 0.375, 0.625, 0.2249], ["P", 0.625, 0.375, 0.2249], ["P", 0.875, 0.125, 0.2249], ["P", 0.625, 0.875, 0.2249], ["P", 0.875, 0.625, 0.2249], ["Ga", 0.0, 0.25, 0.1799], ["Ga", 0.25, 0.0, 0.1799], ["Ga", 0.0, 0.75, 0.1799], ["Ga", 0.25, 0.5, 0.1799], ["Ga", 0.5, 0.25, 0.1799], ["Ga", 0.75, 0.0, 0.1799], ["Ga", 0.5, 0.75, 0.1799], ["Ga", 0.75, 0.5, 0.1799], ["P", 0.125, 0.125, 0.1349], ["P", 0.375, 0.375, 0.1349], ["P", 0.125, 0.625, 0.1349], ["P", 0.375, 0.875, 0.1349], ["P", 0.625, 0.125, 0.1349], ["P", 0.875, 0.375, 0.1349], ["P", 0.625, 0.625, 0.1349], ["P", 0.875, 0.875, 0.1349], ["Ga", 0.0024, 0.997, 0.0885], ["Ga", 0.2501, 0.2495, 0.0904], ["Ga", 0.9998, 0.5025, 0.088], ["Ga", 0.2467, 0.7475, 0.0875], ["Ga", 0.5092, 0.9938, 0.0914], ["Ga", 0.7555, 0.2516, 0.0897], ["Ga", 0.4998, 0.5013, 0.0899], ["Ga", 0.7494, 0.7574, 0.0878], ["P", 0.1366, 0.3814, 0.042], ["P", 0.3822, 0.119, 0.0504], ["P", 0.1288, 0.8785, 0.0373], ["P", 0.3757, 0.6237, 0.0427], ["P", 0.6335, 0.3828, 0.0457], ["P", 0.8867, 0.1304, 0.0438], ["P", 0.6343, 0.8894, 0.0405], ["P", 0.8756, 0.6338, 0.0416], ["Ga", 0.0189, 0.2509, 0.9986], ["Ga", 0.2977, 0.9808, 0.9991], ["Ga", 0.001, 0.7529, 0.9932], ["Ga", 0.2976, 0.4673, 0.9962], ["Ga", 0.5172, 0.2376, 0.0083], ["Ga", 0.7456, 0.0453, 0.9937], ["Ga", 0.4965, 0.7613, 0.9996], ["Ga", 0.7137, 0.543, 0.9986], ["O", 0.7109, 0.3165, 0.792], ["O", 0.5708, 0.5137, 0.7584], ["O", 0.0904, 0.0272, 0.67], ["Hf", 0.1308, 0.8865, 0.7258], ["Hf", 0.8764, 0.9262, 0.7828], ["O", 0.8474, 0.0074, 0.9466], ["O", 0.5757, 0.0888, 0.7949], ["O", 0.3286, 0.0921, 0.9516], ["N", 0.9243, 0.441, 0.7799], ["N", 0.4533, 0.1731, 0.8867], ["Hf", 0.0698, 0.7839, 0.8728], ["Hf", 0.7662, 0.9657, 0.5135], ["O", 0.252, 0.4799, 0.5641], ["O", 0.9285, 0.9261, 0.4776], ["Hf", 0.7655, 0.4376, 0.7401], ["Hf", 0.405, 0.474, 0.7095], ["Hf", 0.4981, 0.0352, 0.9256], ["N", 0.282, 0.0974, 0.8013], ["Hf", 0.4413, 0.7755, 0.6755], ["N", 0.5064, 0.5969, 0.6528], ["O", 0.6341, 0.6387, 0.8336], ["O", 0.5283, 0.9164, 0.6376], ["O", 0.7142, 0.8427, 0.7972], ["O", 0.3663, 0.9414, 0.5657], ["Hf", 0.1529, 0.174, 0.629], ["Hf", 0.3148, 0.2642, 0.923], ["Hf", 0.4943, 0.0616, 0.5936], ["N", 0.7744, 0.4962, 0.9423], ["O", 0.5767, 0.1107, 0.698], ["O", 0.9412, 0.6687, 0.5476], ["Hf", 0.7237, 0.3211, 0.9315], ["Hf", 0.9007, 0.6948, 0.6941], ["Hf", 0.5761, 0.6243, 0.5366], ["O", 0.3656, 0.2806, 0.7258], ["Hf", 0.7713, 0.177, 0.5882], ["Hf", 0.8985, 0.2849, 0.8202], ["O", 0.1347, 0.2392, 0.9467], ["Hf", 0.5371, 0.4823, 0.8329], ["O", 0.2609, 0.3382, 0.8609], ["O", 0.052, 0.5655, 0.6191], ["O", 0.292, 0.717, 0.6355], ["Al", 0.4554, 0.2109, 0.683], ["O", 0.8052, 0.0731, 0.6425], ["O", 0.7029, 0.5959, 0.5839], ["Hf", 0.082, 0.5449, 0.551], ["O", 0.8948, 0.6746, 0.8499], ["O", 0.2434, 0.8307, 0.7742], ["Hf", 0.3521, 0.9342, 0.8204], ["N", 0.1246, 0.6634, 0.4827], ["O", 0.0299, 0.4269, 0.8791], ["O", 0.1526, 0.0194, 0.5887], ["N", 0.8261, 0.1823, 0.5177], ["O", 0.4065, 0.3373, 0.9762], ["O", 0.5918, 0.2148, 0.6043], ["O", 0.085, 0.2562, 0.7904], ["Hf", 0.1048, 0.0654, 0.8241], ["O", 0.6673, 0.0162, 0.568], ["O", 0.3902, 0.8342, 0.4778], ["N", 0.3652, 0.3704, 0.4782], ["Hf", 0.3687, 0.5702, 0.6066], ["Hf", 0.1802, 0.8683, 0.6282], ["O", 0.3878, 0.6623, 0.7279], ["Hf", 0.9599, 0.6248, 0.7927], ["N", 0.6989, 0.7799, 0.518], ["Hf", 0.2427, 0.074, 0.5344], ["O", 0.197, 0.244, 0.5643], ["O", 0.2292, 0.6968, 0.9031], ["N", 0.974, 0.783, 0.7523], ["Hf", 0.0804, 0.3893, 0.737], ["O", 0.292, 0.8968, 0.6839], ["Hf", 0.6937, 0.1474, 0.7491], ["N", 0.1274, 0.6413, 0.8247], ["O", 0.8998, 0.9014, 0.5596], ["N", 0.2486, 0.4675, 0.7592], ["O", 0.3702, 0.5581, 0.8401], ["O", 0.6645, 0.0167, 0.8748], ["O", 0.7062, 0.7832, 0.9079], ["O", 0.6379, 0.0498, 0.4729], ["Hf", 0.8079, 0.7517, 0.5818], ["N", 0.0181, 0.5385, 0.7024], ["O", 0.9885, 0.4007, 0.5757], ["O", 0.8443, 0.1165, 0.8008], ["Hf", 0.3016, 0.2809, 0.7938], ["Hf", 0.1986, 0.5144, 0.8772], ["Al", 0.3198, 0.8298, 0.9097], ["Hf", 0.2894, 0.6443, 0.7878], ["N", 0.0596, 0.2854, 0.6748], ["N", 0.8021, 0.0048, 0.7244], ["O", 0.0292, 0.4263, 0.499], ["N", 0.4535, 0.8919, 0.8791], ["O", 0.5939, 0.5794, 0.4738], ["N", 0.8214, 0.2707, 0.7132], ["Hf", 0.0359, 0.8144, 0.518], ["Hf", 0.923, 0.1253, 0.69], ["O", 0.9726, 0.1811, 0.594], ["N", 0.7824, 0.2389, 0.8756], ["N", 0.3911, 0.8668, 0.9652], ["N", 0.7985, 0.7938, 0.6477], ["O", 0.2702, 0.497, 0.6625], ["Hf", 0.9419, 0.4179, 0.6427], ["Hf", 0.6103, 0.7043, 0.7658], ["O", 0.1696, 0.7651, 0.5671], ["O", 0.9067, 0.2821, 0.9526], ["N", 0.6254, 0.1561, 0.966], ["O", 0.7857, 0.6335, 0.7485], ["Hf", 0.6162, 0.829, 0.8558], ["Al", 0.3166, 0.816, 0.5335], ["Hf", 0.8471, 0.0514, 0.8854], ["O", 0.5944, 0.816, 0.713], ["O", 0.7851, 0.512, 0.6724], ["Hf", 0.3702, 0.3432, 0.5424], ["O", 0.5959, 0.6446, 0.9775], ["N", 0.1255, 0.1554, 0.484], ["O", 0.1893, 0.9138, 0.5059], ["Al", 0.0196, 0.2931, 0.9107], ["O", 0.2538, 0.4619, 0.9369], ["O", 0.0096, 0.174, 0.8694], ["Hf", 0.8261, 0.6516, 0.9107], ["Hf", 0.5979, 0.2016, 0.8458], ["Hf", 0.0042, 0.2584, 0.5315], ["O", 0.4673, 0.7825, 0.8003], ["O", 0.4115, 0.1576, 0.5401], ["Hf", 0.6952, 0.9366, 0.6718], ["O", 0.4745, 0.3198, 0.8093], ["O", 0.5279, 0.3603, 0.6744], ["O", 0.5941, 0.3867, 0.8833], ["O", 0.0443, 0.0206, 0.7608], ["N", 0.0749, 0.7705, 0.6716], ["Al", 0.1417, 0.6087, 0.6653], ["O", 0.3544, 0.1559, 0.6388], ["N", 0.9588, 0.9324, 0.8464], ["N", 0.9822, 0.7364, 0.9336], ["Hf", 0.6278, 0.454, 0.6268], ["N", 0.2073, 0.9188, 0.8645], ["O", 0.783, 0.3501, 0.6128], ["O", 0.414, 0.6939, 0.554], ["N", 0.5025, 0.4588, 0.5706]]}, "structure_after_r2scan": {"lattice_angstrom": [[10.9, 0.0, 0.0], [0.0, 10.9, 0.0], [0.0, 0.0, 30.294]], "sites_fractional": [["Ga", 0.0243, 0.0362, 0.4481], ["Ga", 0.2431, 0.2616, 0.4491], ["Ga", 0.0358, 0.5341, 0.4525], ["Ga", 0.2432, 0.7449, 0.4441], ["Ga", 0.4998, 0.9752, 0.4435], ["Ga", 0.7344, 0.1965, 0.4626], ["Ga", 0.4722, 0.466, 0.4447], ["Ga", 0.7042, 0.7129, 0.4556], ["P", 0.1206, 0.3831, 0.4036], ["P", 0.3716, 0.1212, 0.4079], ["P", 0.1249, 0.884, 0.4037], ["P", 0.3714, 0.6171, 0.4023], ["P", 0.6269, 0.3498, 0.4114], ["P", 0.8726, 0.1286, 0.4053], ["P", 0.6274, 0.8558, 0.4014], ["P", 0.8673, 0.6205, 0.4125], ["Ga", 0.9966, 0.2532, 0.36], ["Ga", 0.2517, 0.0012, 0.3591], ["Ga", 0.9928, 0.7499, 0.3628], ["Ga", 0.2474, 0.4974, 0.3576], ["Ga", 0.4993, 0.2442, 0.3615], ["Ga", 0.752, 0.9966, 0.3604], ["Ga", 0.4948, 0.7428, 0.3579], ["Ga", 0.7474, 0.4912, 0.3644], ["P", 0.125, 0.125, 0.3148], ["P", 0.375, 0.375, 0.3148], ["P", 0.125, 0.625, 0.3148], ["P", 0.375, 0.875, 0.3148], ["P", 0.625, 0.125, 0.3148], ["P", 0.875, 0.375, 0.3148], ["P", 0.625, 0.625, 0.3148], ["P", 0.875, 0.875, 0.3148], ["Ga", 0.0, 0.0, 0.2699], ["Ga", 0.25, 0.25, 0.2699], ["Ga", 0.0, 0.5, 0.2699], ["Ga", 0.25, 0.75, 0.2699], ["Ga", 0.5, 0.0, 0.2699], ["Ga", 0.75, 0.25, 0.2699], ["Ga", 0.5, 0.5, 0.2699], ["Ga", 0.75, 0.75, 0.2699], ["P", 0.125, 0.375, 0.2249], ["P", 0.375, 0.125, 0.2249], ["P", 0.125, 0.875, 0.2249], ["P", 0.375, 0.625, 0.2249], ["P", 0.625, 0.375, 0.2249], ["P", 0.875, 0.125, 0.2249], ["P", 0.625, 0.875, 0.2249], ["P", 0.875, 0.625, 0.2249], ["Ga", 0.0, 0.25, 0.1799], ["Ga", 0.25, 0.0, 0.1799], ["Ga", 0.0, 0.75, 0.1799], ["Ga", 0.25, 0.5, 0.1799], ["Ga", 0.5, 0.25, 0.1799], ["Ga", 0.75, 0.0, 0.1799], ["Ga", 0.5, 0.75, 0.1799], ["Ga", 0.75, 0.5, 0.1799], ["P", 0.125, 0.125, 0.1349], ["P", 0.375, 0.375, 0.1349], ["P", 0.125, 0.625, 0.1349], ["P", 0.375, 0.875, 0.1349], ["P", 0.625, 0.125, 0.1349], ["P", 0.875, 0.375, 0.1349], ["P", 0.625, 0.625, 0.1349], ["P", 0.875, 0.875, 0.1349], ["Ga", 0.0003, 0.9987, 0.0888], ["Ga", 0.2452, 0.2524, 0.0904], ["Ga", 0.9997, 0.5025, 0.0895], ["Ga", 0.2484, 0.7479, 0.087], ["Ga", 0.5048, 0.9975, 0.092], ["Ga", 0.753, 0.2524, 0.09], ["Ga", 0.4963, 0.5045, 0.0901], ["Ga", 0.7462, 0.7588, 0.0882], ["P", 0.1269, 0.3806, 0.0425], ["P", 0.3746, 0.1199, 0.0514], ["P", 0.1259, 0.879, 0.039], ["P", 0.3791, 0.6264, 0.0402], ["P", 0.6258, 0.382, 0.0466], ["P", 0.8786, 0.1287, 0.0442], ["P", 0.6291, 0.8941, 0.0418], ["P", 0.874, 0.6302, 0.0451], ["Ga", 0.0007, 0.2533, 0.9985], ["Ga", 0.29, 0.9826, 0.0001], ["Ga", 0.9875, 0.7589, 0.9975], ["Ga", 0.2842, 0.4704, 0.9975], ["Ga", 0.5033, 0.24, 0.0088], ["Ga", 0.7307, 0.0512, 0.9944], ["Ga", 0.5007, 0.7691, 0.9969], ["Ga", 0.7176, 0.5359, 0.0022], ["O", 0.6748, 0.3218, 0.7933], ["O", 0.5375, 0.5136, 0.7579], ["O", 0.0642, 0.0277, 0.6693], ["Hf", 0.101, 0.8901, 0.7272], ["Hf", 0.8422, 0.9325, 0.7835], ["O", 0.8236, 0.0116, 0.9457], ["O", 0.5456, 0.0907, 0.7966], ["O", 0.3068, 0.0944, 0.9522], ["N", 0.8883, 0.4553, 0.784], ["N", 0.4335, 0.1856, 0.8906], ["Hf", 0.0354, 0.7923, 0.8784], ["Hf", 0.754, 0.9526, 0.5194], ["O", 0.2267, 0.5013, 0.5645], ["O", 0.924, 0.9328, 0.4842], ["Hf", 0.7287, 0.4444, 0.7418], ["Hf", 0.3638, 0.4995, 0.7048], ["Hf", 0.4794, 0.0389, 0.9259], ["N", 0.2459, 0.106, 0.8022], ["Hf", 0.4179, 0.7947, 0.6758], ["N", 0.4629, 0.6089, 0.6545], ["O", 0.585, 0.6504, 0.8312], ["O", 0.5084, 0.9395, 0.6404], ["O", 0.6898, 0.8411, 0.7958], ["O", 0.3939, 0.9673, 0.5535], ["Hf", 0.1223, 0.1778, 0.6288], ["Hf", 0.2914, 0.2689, 0.9247], ["Hf", 0.4794, 0.0842, 0.5968], ["N", 0.7555, 0.4985, 0.943], ["O", 0.5378, 0.1413, 0.7015], ["O", 0.9159, 0.658, 0.5327], ["Hf", 0.6964, 0.3292, 0.9315], ["Hf", 0.8687, 0.7027, 0.7006], ["Hf", 0.5717, 0.6268, 0.5355], ["O", 0.3154, 0.2971, 0.7268], ["Hf", 0.7619, 0.1805, 0.5879], ["Hf", 0.8647, 0.2908, 0.8201], ["O", 0.1093, 0.2429, 0.9474], ["Hf", 0.5018, 0.4869, 0.8305], ["O", 0.2322, 0.3443, 0.8625], ["O", 0.9533, 0.5931, 0.6182], ["O", 0.3119, 0.783, 0.6186], ["Al", 0.4089, 0.2265, 0.6861], ["O", 0.7933, 0.0866, 0.6462], ["O", 0.6838, 0.5988, 0.5872], ["Hf", 0.0493, 0.5464, 0.5561], ["O", 0.8502, 0.6821, 0.8611], ["O", 0.2063, 0.8358, 0.7772], ["Hf", 0.3196, 0.9439, 0.8204], ["N", 0.1191, 0.6686, 0.4814], ["O", 0.0059, 0.4329, 0.8829], ["O", 0.1579, 0.0187, 0.5903], ["N", 0.8182, 0.1927, 0.5189], ["O", 0.3892, 0.3392, 0.9777], ["O", 0.5793, 0.2364, 0.6067], ["O", 0.0515, 0.265, 0.7914], ["Hf", 0.0698, 0.068, 0.8263], ["O", 0.6554, 0.0287, 0.5712], ["O", 0.393, 0.8496, 0.4675], ["N", 0.3519, 0.3783, 0.4782], ["Hf", 0.3444, 0.606, 0.6022], ["Hf", 0.1516, 0.8677, 0.6295], ["O", 0.3731, 0.6765, 0.7332], ["Hf", 0.9098, 0.6353, 0.803], ["N", 0.6817, 0.7802, 0.5151], ["Hf", 0.2399, 0.0793, 0.5357], ["O", 0.1798, 0.2463, 0.5647], ["O", 0.1985, 0.7083, 0.9068], ["N", 0.9438, 0.7859, 0.757], ["Hf", 0.0365, 0.3946, 0.7391], ["O", 0.2604, 0.8923, 0.6888], ["Hf", 0.6577, 0.1527, 0.7497], ["N", 0.0849, 0.6487, 0.8298], ["O", 0.8807, 0.8824, 0.5643], ["N", 0.198, 0.4903, 0.7541], ["O", 0.3317, 0.5643, 0.8371], ["O", 0.6337, 0.029, 0.8752], ["O", 0.6534, 0.801, 0.9075], ["O", 0.6366, 0.0498, 0.4747], ["Hf", 0.8229, 0.7204, 0.5899], ["N", 0.9633, 0.5307, 0.6989], ["O", 0.9981, 0.3926, 0.5864], ["O", 0.8127, 0.1192, 0.8039], ["Hf", 0.264, 0.2862, 0.7942], ["Hf", 0.1693, 0.5192, 0.8802], ["Al", 0.2917, 0.8417, 0.9103], ["Hf", 0.2388, 0.6478, 0.788], ["N", 0.0295, 0.2845, 0.6769], ["N", 0.7649, 0.0102, 0.726], ["O", 0.0126, 0.4296, 0.503], ["N", 0.4196, 0.9066, 0.8778], ["O", 0.5926, 0.5729, 0.4737], ["N", 0.8072, 0.2761, 0.7201], ["Hf", 0.03, 0.8081, 0.5195], ["Hf", 0.9068, 0.1263, 0.6987], ["O", 0.9585, 0.1696, 0.5911], ["N", 0.755, 0.2481, 0.8759], ["N", 0.3848, 0.8716, 0.9646], ["N", 0.7814, 0.7957, 0.6509], ["O", 0.2243, 0.5433, 0.6561], ["Hf", 0.8994, 0.4111, 0.6467], ["Hf", 0.5672, 0.7095, 0.7637], ["O", 0.1012, 0.7438, 0.5798], ["O", 0.88, 0.2846, 0.9546], ["N", 0.6089, 0.1585, 0.9673], ["O", 0.7494, 0.6371, 0.7497], ["Hf", 0.5809, 0.8438, 0.8518], ["Al", 0.352, 0.8417, 0.5232], ["Hf", 0.8168, 0.0586, 0.8851], ["O", 0.5759, 0.8231, 0.7108], ["O", 0.7255, 0.4879, 0.6747], ["Hf", 0.3432, 0.3632, 0.5431], ["O", 0.6378, 0.6765, 0.9803], ["N", 0.1193, 0.1526, 0.4853], ["O", 0.1966, 0.8974, 0.5152], ["Al", 0.9916, 0.2968, 0.9121], ["O", 0.2361, 0.4673, 0.9385], ["O", 0.9808, 0.1793, 0.8704], ["Hf", 0.7769, 0.6778, 0.9234], ["Hf", 0.5683, 0.2106, 0.8459], ["Hf", 0.9971, 0.2606, 0.532], ["O", 0.4471, 0.8177, 0.7976], ["O", 0.3957, 0.185, 0.5455], ["Hf", 0.6812, 0.9416, 0.6693], ["O", 0.4372, 0.3211, 0.8099], ["O", 0.4707, 0.373, 0.6709], ["O", 0.5689, 0.4007, 0.8816], ["O", 0.0072, 0.0316, 0.7579], ["N", 0.0516, 0.7665, 0.6763], ["Al", 0.0782, 0.6069, 0.6633], ["O", 0.3269, 0.1631, 0.6399], ["N", 0.9273, 0.9366, 0.8472], ["N", 0.9464, 0.7547, 0.9397], ["Hf", 0.5941, 0.4396, 0.6253], ["N", 0.1724, 0.9283, 0.8663], ["O", 0.7633, 0.3598, 0.6057], ["O", 0.4077, 0.705, 0.545], ["N", 0.4748, 0.4758, 0.5706]]}, "definitions": "The barrier for holes is the channel's valence edge less the insulator's, and that for electrons is the insulator's conduction edge less the channel's. By our own rule, the glass's valence edge passes over one filled level for every 20 anions, which in oxides usually puts it 0.2 to 0.7 eV under the highest, and with nitrogen can put it further. Its conduction edge passes over up to as many empty levels that are spread over fewer than ten atoms.", "run_times": ["r²SCAN and HSE06 on the channel's crystal in our DFT code (8 atoms): 15 s on 16 vCPUs (AMD EPYC).", "melt, quench and vibrations of the glass with PET-MAD, 6 runs (105 atoms): 884 to 3,028 s each on 4 vCPUs (AMD EPYC, Intel Xeon).", "r²SCAN relaxation of the glass in our DFT code, 6 runs (105 atoms): 165 to 512 s each on 16 vCPUs (AMD EPYC, Intel Xeon).", "levels of the glass in our DFT code, once with HSE06 and twice with dielectric-dependent PBE0, 6 runs (105 atoms): 536 to 952 s each on 16 vCPUs (AMD EPYC, Intel Xeon).", "melt and quench of the insulator on the channel with PET-MAD, 10 runs (225 atoms): 927 to 1,206 s each on 16 vCPUs (AMD EPYC).", "r²SCAN relaxation of the stack in our DFT code, 10 runs (225 atoms): 258 to 734 s each on 16 vCPUs (AMD EPYC, Intel Xeon)."]}